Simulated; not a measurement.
{"material": "amorphous Hf₅₄Si₃₆Al₁₀ oxide", "family": "amorphous high-κ oxides", "design": {"base": "Hf", "second": "Al", "second_percent": 10, "third": "Si", "third_percent": 36, "fourth": null, "fourth_percent": 0, "nitrogen": 0}, "nominal_atomic_percent": {"Al": 3.39, "Hf": 18.31, "O": 66.1, "Si": 12.2}, "method": "One cell of this glass, which learned potentials quenched from the melt and DFT then relaxed. One cell's values scatter about the glass's. Springs kept the hot anions from pairing. So fast a quench leaves more disorder than a real glass has, and the composition may really crystallise or unmix. VASP then calculated the cells in r²SCAN+rVV10 at one k-point, without spin. A cell counts as relaxed if no force is over 0.15 eV/Å. A learned potential proposes how the ions follow a strain or a field, and directions in which it slides are pinned. That can leave one cell's modulus a fifth too high. The moduli are Voigt's averages, an upper bound. Neighbours are counted within 1.32 times the cation's usual distance to its three nearest anions, and their means are over the cations. The mean bond length averages each kind of bond's median. The formation energy is from the elements' crystals and molecules, whose runs had their own cutoff and k-meshes, with no correction. The electrons' responses are plain r²SCAN's. The spectrum is of independent electrons on a finer mesh, with the empty bands raised by HSE06's shift. Tauc's line is fitted where α is 30,000 to 200,000 per cm, and no gap is given where it ends well below the cells' lowest transitions. The index is at 633 nm, from ε∞ in a finite field, with that spectrum's dispersion.", "check_against_measurements": {"summary": "Against measurements on dense films and bulk glasses of oxides and oxynitrides, this method's mean error, and its root-mean-square error in a change, were: density 1% low and 5% (45 cases); Young's modulus 18% low and 21% (29 cases); index 1% high and 3% (34 cases); dielectric constant κ 3% low and 37% (76 cases); Tauc gap 13% low and 23% (31 cases, and 1 with no value). Over amorphous materials of all sorts, they were 1% high and 2% for 50 bond lengths, and 1% high and 13% for 53 coordination numbers. No formation energy or thermal conductivity was compared.", "properties": {"density": {"bar": "met", "least_change_taken_as_resolved": "12%"}, "Young's modulus": {"bar": "missed, with an error in a change of 21% (23% among films), against a bar of 11% and 64% for predicting no change", "least_change_taken_as_resolved": "26%"}, "refractive index": {"bar": "missed, with an error in a change of 4.1% among films, against a bar of 3.5% and 19% for predicting no change", "least_change_taken_as_resolved": "7%"}, "dielectric constant κ": {"bar": "missed, with an error in a change of 37% (45% among films), against a bar of 15% and 90% for predicting no change", "least_change_taken_as_resolved": "57%"}, "Tauc gap": {"bar": "missed, with an error in a change of 23%, against a bar of 9% and 39% for predicting no change", "least_change_taken_as_resolved": "26%"}, "mean bond length": {"bar": "missed, with an error in a change of 2.7% among films, against a bar of 2% and 22% for predicting no change", "least_change_taken_as_resolved": "4%"}, "mean coordination number": {"bar": "missed, with an error in a change of 13% (15% among films), against a bar of 10% and 69% for predicting no change", "least_change_taken_as_resolved": "17%"}}}, "atoms_in_the_cell": {"Al": 4, "Hf": 18, "O": 66, "Si": 12}, "density_g_per_cm3": 6.204, "youngs_modulus_gpa": 114.588, "mean_coordination": 5.147, "mean_bond_length_angstrom": 1.926, "formation_energy_ev_per_atom": -3.372, "static_dielectric_constant": 11.598, "refractive_index": 1.831, "tauc_gap_ev": 5.887, "bulk_modulus_gpa": 87.304, "shear_modulus_gpa": 44.717, "electronic_dielectric_constant": 3.281, "hse06_gap_between_levels_at_gamma_ev": 5.702, "failures": [], "structure_from_the_learned_potential": {"cubic_cell_side_angstrom": 10.848, "positions_angstrom": {"Al": [[4.763, 8.662, 5.657], [0.374, 10.085, 6.429], [3.842, 5.132, 5.402], [1.471, 4.897, 3.938]], "Hf": [[3.126, 0.878, 1.012], [8.177, 0.685, 0.66], [2.678, 8.557, 10.171], [9.011, 8.901, 1.946], [5.444, 9.051, 1.963], [4.842, 2.192, 9.089], [10.82, 10.619, 9.658], [3.319, 5.992, 1.795], [6.438, 6.403, 3.438], [6.252, 2.791, 2.73], [5.724, 10.034, 9.726], [9.283, 2.732, 5.7], [6.383, 4.574, 6.927], [7.588, 7.195, 9.511], [10.061, 7.242, 4.416], [5.006, 1.258, 5.801], [7.566, 10.425, 4.504], [8.149, 0.487, 7.668]], "O": [[5.418, 6.561, 9.226], [4.802, 0.884, 10.613], [2.99, 7.271, 8.618], [5.872, 9.015, 4.31], [8.154, 10.841, 2.622], [3.391, 7.518, 5.408], [2.99, 2.472, 10.212], [3.248, 1.073, 4.475], [10.595, 5.144, 7.32], [5.735, 2.707, 7.029], [0.29, 2.857, 6.272], [8.327, 4.545, 6.171], [8.864, 0.74, 5.53], [1.426, 5.095, 1.992], [9.507, 6.896, 8.694], [8.898, 0.627, 9.633], [4.247, 3.251, 4.991], [4.333, 5.082, 0.376], [8.511, 2.364, 7.468], [2.013, 4.844, 5.854], [3.958, 10.175, 6.176], [8.433, 5.978, 3.523], [4.135, 2.53, 2.413], [1.732, 0.66, 2.467], [6.396, 0.883, 8.8], [4.744, 7.237, 2.56], [9.037, 7.858, 0.021], [3.307, 5.274, 3.705], [1.754, 3.795, 8.321], [0.67, 1.545, 9.275], [4.352, 5.364, 7.183], [7.182, 9.011, 8.866], [0.792, 0.218, 5.045], [6.223, 1.336, 4.172], [5.76, 5.565, 5.202], [9.068, 7.016, 6.13], [5.273, 7.859, 7.103], [7.627, 5.746, 8.045], [10.356, 7.683, 2.462], [6.556, 10.81, 6.34], [9.732, 4.443, 1.681], [6.87, 10.05, 0.588], [7.135, 2.303, 1.104], [9.971, 10.273, 7.678], [2.393, 9.346, 3.9], [2.447, 7.468, 0.9], [1.653, 10.247, 7.66], [8.374, 3.253, 3.697], [0.655, 8.463, 5.69], [5.743, 4.0, 9.276], [4.318, 10.618, 2.124], [3.667, 1.299, 7.613], [2.029, 10.459, 10.68], [8.905, 8.925, 4.183], [3.923, 9.785, 8.778], [10.487, 4.846, 4.215], [6.127, 4.727, 2.577], [9.942, 10.377, 0.739], [0.548, 8.509, 9.755], [0.147, 6.029, 10.717], [0.683, 3.547, 10.835], [7.21, 7.979, 2.216], [6.983, 5.835, 0.054], [1.273, 6.777, 4.085], [1.771, 3.145, 3.739], [4.68, 8.711, 0.104]], "Si": [[4.373, 6.833, 7.953], [5.609, 5.279, 10.289], [9.216, 4.572, 3.215], [0.27, 4.799, 0.902], [9.116, 5.823, 7.185], [3.204, 10.571, 7.577], [10.352, 7.312, 10.035], [0.983, 4.16, 6.932], [1.99, 8.041, 4.79], [3.253, 2.631, 3.812], [1.509, 2.856, 9.625], [1.947, 0.087, 3.946]]}}, "structure_relaxed_by_dft": {"cubic_cell_side_angstrom": 10.805, "positions_angstrom": {"Al": [[4.76, 8.63, 5.652], [0.345, 10.029, 6.402], [3.841, 5.105, 5.394], [1.469, 4.876, 3.918]], "Hf": [[3.127, 0.895, 1.013], [8.142, 0.704, 0.64], [2.663, 8.526, 10.14], [8.982, 8.879, 1.929], [5.437, 9.018, 1.932], [4.824, 2.199, 9.046], [10.793, 10.579, 9.618], [3.318, 5.952, 1.79], [6.406, 6.413, 3.46], [6.232, 2.791, 2.731], [5.691, 10.0, 9.664], [9.244, 2.701, 5.699], [6.367, 4.537, 6.935], [7.554, 7.208, 9.449], [10.032, 7.205, 4.378], [4.965, 1.245, 5.775], [7.535, 10.38, 4.484], [8.1, 0.433, 7.647]], "O": [[5.403, 6.553, 9.209], [4.783, 0.865, 10.56], [2.959, 7.233, 8.588], [5.871, 8.934, 4.3], [8.085, 0.002, 2.598], [3.398, 7.476, 5.386], [2.993, 2.478, 10.184], [3.228, 1.064, 4.449], [10.565, 5.151, 7.297], [5.683, 2.684, 7.01], [0.291, 2.842, 6.278], [8.301, 4.522, 6.15], [8.838, 0.7, 5.531], [1.416, 5.072, 1.989], [9.472, 6.908, 8.632], [8.882, 0.643, 9.586], [4.231, 3.228, 4.97], [4.334, 5.043, 0.365], [8.438, 2.338, 7.439], [2.011, 4.829, 5.827], [3.912, 10.126, 6.14], [8.387, 5.953, 3.517], [4.112, 2.519, 2.388], [1.711, 0.669, 2.444], [6.377, 0.897, 8.779], [4.726, 7.21, 2.533], [8.999, 7.859, 0.004], [3.307, 5.238, 3.695], [1.771, 3.812, 8.302], [0.685, 1.545, 9.202], [4.332, 5.329, 7.181], [7.197, 9.043, 8.775], [0.773, 0.212, 5.026], [6.202, 1.325, 4.163], [5.744, 5.529, 5.213], [9.004, 7.001, 6.081], [5.263, 7.831, 7.099], [7.608, 5.736, 8.022], [10.313, 7.618, 2.425], [6.498, 10.742, 6.315], [9.678, 4.416, 1.679], [6.861, 9.992, 0.551], [7.081, 2.316, 1.085], [9.913, 10.184, 7.659], [2.377, 9.303, 3.868], [2.432, 7.423, 0.899], [1.615, 10.201, 7.641], [8.319, 3.228, 3.695], [0.661, 8.415, 5.67], [5.763, 4.0, 9.216], [4.316, 10.588, 2.126], [3.636, 1.293, 7.595], [2.027, 10.43, 10.635], [8.894, 8.902, 4.148], [3.895, 9.733, 8.733], [10.443, 4.827, 4.205], [6.078, 4.725, 2.6], [9.916, 10.366, 0.741], [0.554, 8.48, 9.719], [0.123, 5.993, 10.659], [0.676, 3.517, 10.803], [7.192, 7.952, 2.212], [6.997, 5.832, 0.056], [1.279, 6.74, 4.057], [1.742, 3.126, 3.724], [4.66, 8.673, 0.095]], "Si": [[4.35, 6.801, 7.937], [5.623, 5.262, 10.258], [9.165, 4.55, 3.213], [0.258, 4.776, 0.901], [9.082, 5.818, 7.15], [3.165, 10.527, 7.546], [10.309, 7.289, 9.985], [0.988, 4.157, 6.915], [1.996, 7.999, 4.768], [3.23, 2.625, 3.788], [1.513, 2.854, 9.587], [1.928, 0.086, 3.923]]}}, "run_times": ["melt and quench on the learned potential PET-MAD-S 1.6 (with VASP's single points, to correct its pressure), 6 runs (98 to 101 atoms): 7,375 to 7,866 s each on 4 vCPUs (AMD EPYC).", "r²SCAN+rVV10 relaxation in VASP, 6 runs (98 to 101 atoms): 298 to 510 s each on 16 vCPUs (AMD EPYC).", "r²SCAN response to a field in VASP, 4 runs (100 to 101 atoms): 689 to 1,424 s each on 16 vCPUs (AMD EPYC, Intel Xeon).", "r²SCAN+rVV10 force constants in VASP, 4 runs (100 to 101 atoms): 426 to 854 s each on 16 vCPUs (AMD EPYC, Intel Xeon).", "r²SCAN+rVV10 elastic constants in VASP, 6 runs (98 to 101 atoms): 769 to 1,124 s each on 16 vCPUs (AMD EPYC, Intel Xeon).", "HSE06 levels in VASP, 4 runs (100 to 101 atoms): 171 to 276 s each on 16 vCPUs (AMD EPYC).", "r²SCAN optical spectrum in VASP, 4 runs (100 to 101 atoms): 449 to 787 s each on 16 vCPUs (AMD EPYC).", "r²SCAN response to a field in VASP (again, by damped steps, as the Born charges had missed their sum rule) (100 atoms): 2,669 s on 16 vCPUs (AMD EPYC)."]}